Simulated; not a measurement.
{"formula": "MgHfIrIn", "space_group": "P4mm", "property": "plasma frequency and Fermi velocity", "method": {"name": "r²SCAN", "program": "The DFT code and BoltzTraP2 26.3.1", "known_error": "In our tests on 28 metals, its plasma frequencies missed the measured ones by 13% in the median and were mostly too high, most of all in the magnets Fe and FeSn, at 1.7 and 2.6 times the measured."}, "notes": ["The sums over the Fermi surface are at 300 K, without spin–orbit coupling. The plasma frequency is Drude's, unscreened. All electrons are taken to have one mean free path λ, which isn't calculated. Correlations that make electrons heavier are left out.", "These are the figures of the magnetic order that is given, and can change much with that order."], "caution": "Some of these results are doubtful; see the notes after them.", "values": {"plasma_frequency_eV": 1.99, "rms_fermi_velocity_1e5_m_per_s": 3.9, "resistivity_times_mean_free_path_1e-16_ohm_m2": 57.9, "lowest_plasma_frequency_eV": 1.66, "highest_plasma_frequency_eV": 2.53, "resistivity_times_mean_free_path_along_best_axis_1e-16_ohm_m2": 44.4, "resistivity_times_mean_free_path_along_worst_axis_1e-16_ohm_m2": 68.3}, "structure": {"cell": {"a": 3.152, "c": 7.587}, "sites": [["Mg", "1a", 0, 0, 0], ["Hf", "1a", 0, 0, 0.4258], ["Ir", "1b", 0.5, 0.5, 0.2154], ["In", "1b", 0.5, 0.5, 0.7167]], "relaxed_in": "r²SCAN", "starting_structure": "a calculated one from the Alexandria database"}, "ground_state": {"method": "r²SCAN", "program": "dft", "energy_above_hull_meV_per_atom": 59, "magnetic_order": "antiferromagnetic"}, "notes_on_the_results": {"notes": ["The plasma frequency is 1.66 eV in the ab plane and 2.53 along c, with a root mean square of 1.99. On their own k-mesh, these sums have 0.19 states per eV and atom at the Fermi level.", "The resistivity times λ is 68.3 × 10⁻¹⁶ Ω m² in the ab plane and 44.4 along c, with a harmonic mean of 57.9.", "A check of the slopes at some points suggests that the interpolation makes the plasma frequency about 5% too low.", "The remaining notes are on the crystal's structure and ground state.", "Each spin is spread over several atoms or lies between them. The spin density's absolute value adds up to 0.24 μB per formula unit, and the moments within atomic spheres, without their signs, to 0.12. The state that counts as parallel spins has a net moment of 0.14 μB per formula unit, though part of that state's own spin density is opposed, so that its absolute value adds up to 0.20. DFT often gives a metal weak moments that the real one lacks, so this one's may not be real.", "The ground state leaves out spin–orbit coupling, which would change its few states at the Fermi level.", "A further run with spin–orbit coupling ended with markedly other moments than the ground state's, which may or may not be the coupling's doing."]}, "run_times": {"this_property": ["r²SCAN single point with band energies, 19 runs (8 atoms, 1,350 k-points, spin-polarised): from 1.9 min (bands at 320 k-points) to 13 min (bands at 838 k-points) on 4 vCPUs (Intel Xeon), summing to 2.0 h.", "r²SCAN single point with band energies, 18 runs (8 atoms, 1,350 k-points, bands at 882 k-points, spin-polarised): 59 s to 3.2 min each on 16 vCPUs (Intel Xeon), summing to 43 min.", "BoltzTraP2, band interpolation and Boltzmann transport, 5 runs (8 atoms): from 11 s (10 bands, 63 irreducible k-points) to 69 s (16 bands, 2,240 irreducible k-points) on 4 vCPUs (AMD EPYC), summing to 2.1 min.", "BoltzTraP2, band interpolation and Boltzmann transport (8 atoms, 16 bands, 5,865 irreducible k-points): 2.8 min on 32 vCPUs (AMD EPYC).", "BoltzTraP2, band interpolation and Boltzmann transport, out of memory (8 atoms, 16 bands, 15,876 irreducible k-points): 2 s on 32 vCPUs (AMD EPYC).", "Together these used 21 vCPU-hours."]}}